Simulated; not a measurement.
{"film": "amorphous Al₂O₃", "guest": "Mn", "charge": "0", "method": "Plane-wave PAW DFT in our DFT code, at Γ, in fixed periodic cells with one added atom of the guest. Many starts were proposed by a learned potential, and r²SCAN found every structure here, with a cutoff of 330 eV, coarse grids and a held total spin. Energies are single points at those structures, with a free spin and the program's search for lower electronic states, in r²SCAN, r²SCAN+rVV10 and PBEsol at 570 eV, and in HSE06 and DD-PBE0 at 510 eV. (The cutoffs are smooth, and the program's warnings quote their upper ends, 10% higher.) Another method may prefer another site, spin or path than r²SCAN's. DD-PBE0 is PBE0 with 1/ε∞ of exact exchange, here 0.36. A full shell with a wide gap was tested for a magnetic state only in r²SCAN. There is no spin–orbit coupling, and no thermal or zero-point term. A cell's highest filled and lowest empty Kohn–Sham levels are given where they lie at the guest, shifted for its images, which can put them outside the gap.", "cells": "The film is modelled by 6 periodic cells, with no surface, which were chosen from 8 for a low energy and a wide gap. First the learned potential PET-MAD-S 1.6 quenched them from the melt at a median rate of about 60 K/ps, with springs to keep hot anions from pairing. r²SCAN, in an earlier build of our DFT code, then aged each by keeping whichever of over 100 local disturbances lowered it, and r²SCAN+rVV10 relaxed it to zero stress. This record uses 4 of them.", "check_against_measurements": "This film and charge haven't been checked. In the method's main check, which it missed, singly charged ions' barriers in SiO₂ and As₂Se₃ were about a quarter too low. Six looser comparisons were from 56% too low to 31% too high, and four disputed or doubtful measurements were missed by factors of 2 to 9.", "known_errors": "Cells' barriers scatter by a median 21% of their mean. A missed chain leaves a barrier too high, and a missed site too low. Searched twice as hard from another seed, 11 barriers under 2.8 eV moved by a mean of 7% (37% at worst). Higher ones are usually too high: 11 moved by a mean of 12% (39% at worst), mostly downwards. The RPA, at r²SCAN's structures, differed from 113 full shells' barriers by a mean of 4%, and VASP's r²SCAN from 14 barriers by 1%. In cells four times as large, 9 barriers at charge +1 moved by a mean of 1.4%, and 3 other saddles weren't found again. Real films have rarer and deeper traps, and other defects, than a few small cells do.", "film_alone": {"atoms_in_a_cell": {"Al": 44, "O": 66}, "density_g_per_cm3": 3.18, "r²SCAN_permittivity_at_Γ_as_a_median_of_three_cells": {"static": 7.99, "optical": 2.79}, "gap_at_Γ_eV": {"r²SCAN": 4.46, "r²SCAN+rVV10": 4.38, "PBEsol": 3.7, "HSE06": 5.53, "DD-PBE0": 7.41}}, "definitions": "A cell's barrier is the highest top on the lowest chain of hops found that takes the guest from its lowest site to a site at least 10 Å away, and counts from the lowest site. The search, in r²SCAN, pulled the guest from the low sites in many directions, ran elastic bands between some of them, converged the saddles that mattered, and relaxed to both sides of each. The other methods were run only at the first site and r²SCAN's one or two highest tops, so they can miss their own highest. It's that atom's own barrier, with no field and no other defect. The charge is the whole cell's, and the barrier has no correction for its images. The film's strain energy is that of its atoms as they stand, with the guest taken away, over the untouched film. Its lasting change compares the last site with the first, each emptied and relaxed. Two of the film's atoms count as bonded up to 0.33 Å over their covalent radii's sum, unless both are Si, Ge, B or P and they share two or more N, O or C neighbours. A bond is listed as broken or made only if their distance also changes by over 0.5 Å, and a metal's contacts with metals, Si or Ge aren't listed.", "this_charge's_mean_energy_over_the_stablest_at_mid-gap_eV": {"r²SCAN": 3.15, "HSE06": 3.9}, "methods_spread_percent_of_r²SCAN's": 19, "methods_agree_on_the_cells'_order": false, "rates": {"about": "log₁₀ of the rate a second of such a move, from each method's mean barrier, with an assumed prefactor of 10¹³ a second, no field, and the film and the charge unchanged. An error of 0.2 eV is 1.5 powers of ten at 400 °C.", "100 °C": {"r²SCAN": -23.3, "r²SCAN+rVV10": -23.2, "PBEsol": -19.1, "HSE06": -23.1, "DD-PBE0": -26.0, "r²SCAN's_slowest_and_fastest_cells": [-31.3, -9.7]}, "400 °C": {"r²SCAN": -7.1, "r²SCAN+rVV10": -7.1, "PBEsol": -4.8, "HSE06": -7.0, "DD-PBE0": -8.6, "r²SCAN's_slowest_and_fastest_cells": [-11.6, 0.4]}}, "by_cell": {"cell 1": {"search": "11 paths that a learned potential proposed, 296 pulls and 11 bands met 113 sites and 42 converged saddles, in 10,507 force calls, of which the last 4,863 gained little or nothing.", "r²SCAN": {"lowest_site": {"film's_bonds_changed": {"broken": {"Al–O": 5}, "made": {"Al–O": 4}}, "neighbours_Å": "O 2.01, O 2.09, O 2.30, Al 2.63", "guest's_Bader_charge_e": 0.8, "cell's_moment_μB": 5.0, "guest's_Hirshfeld_moment_μB": 4.49, "highest_filled_level": {"over_the_film's_valence_edge_eV": 2.82, "share_on_the_guest": 0.3}, "film's_strain_energy_eV": 3.98, "atoms_within_3.6_Å_of_the_guest_xyz": "O 1.27 -0.66 1.41; O 0.47 1.96 -0.56; O 2.00 -0.13 -1.13; Al -2.20 -1.04 -1.00; O -2.20 1.57 -0.16; Al -1.14 2.19 -1.32; Al 2.83 -0.69 0.50; Al 1.61 -1.44 -2.20; Al 0.69 -2.07 2.20; O 0.66 -2.70 -1.48; O -1.67 0.39 2.70; O -2.46 -2.07 0.52; Al -2.57 1.36 1.48; Al 2.51 1.63 -1.28; O -1.26 1.33 -2.88; O 3.16 1.16 0.64; Al -2.58 -1.14 2.09; Al 0.99 3.35 0.40; O -1.07 -2.28 2.50"}, "highest_top": {"distance_from_the_lowest_site_Å": 9.7, "film's_bonds_changed_since_then": {"broken": {"Al–O": 5}, "made": {"Al–O": 6}}, "neighbours_Å": "O 2.02, O 2.04, O 2.29, O 2.38, O 2.51", "guest's_Bader_charge_e": 1.44, "cell's_moment_μB": 5.0, "guest's_Hirshfeld_moment_μB": 4.5, "lowest_empty_level": {"over_the_film's_valence_edge_eV": 4.34, "share_on_the_guest": 0.74}, "film's_strain_energy_eV": 8.72, "atoms_within_3.6_Å_of_the_guest_xyz": "O 0.15 -2.01 0.16; O 1.32 1.41 -0.67; O -1.24 1.56 -1.13; O 0.09 -0.36 -2.35; O 1.98 -0.32 1.50; O 2.35 -0.98 -0.82; Al -1.71 0.05 -2.08; Al 1.74 -1.96 0.76; Al 2.69 0.49 0.02; O -1.87 -1.62 -1.24; O -1.81 1.68 1.52; Al -2.63 1.49 -0.02; Al -1.46 -2.64 0.22; Al 1.44 0.85 -2.56; Al 0.20 2.91 -1.18; O -1.63 -2.30 1.94; O -3.33 0.22 -0.96; O -0.23 3.51 0.47"}, "hops": [{"top_eV": 1.27, "top_is": "the highest point of a pull or a band, as no saddle converged", "neighbours_at_the_top_Å": "O 2.09, O 2.10, O 2.35, O 2.64", "next_site_eV": 0.54, "neighbours_there_Å": "O 2.22, O 2.28, O 2.33, Al 2.63", "guest_moves_Å": 1.8, "film's_largest_move_Å": 1.0, "lesser_sites_passed": 2}, {"top_eV": 2.94, "neighbours_at_the_top_Å": "O 1.84, O 1.89, O 1.95", "next_site_eV": 2.22, "neighbours_there_Å": "O 1.92, O 1.97, O 2.01, Al 2.50, O 2.50", "guest_moves_Å": 2.8, "film's_largest_move_Å": 2.4, "lesser_sites_passed": 2}, {"top_eV": 3.02, "neighbours_at_the_top_Å": "O 1.93, O 1.96, O 2.10, Al 2.46", "next_site_eV": 2.18, "neighbours_there_Å": "O 2.04, O 2.19, O 2.20, O 2.22, Al 2.44, O 2.63", "guest_moves_Å": 2.2, "film's_largest_move_Å": 2.4, "lesser_sites_passed": 1}, {"top_eV": 3.11, "neighbours_at_the_top_Å": "O 2.04, O 2.16, O 2.17, Al 2.29, Al 2.34, O 2.37, O 2.46", "next_site_eV": 0.88, "neighbours_there_Å": "O 2.08, O 2.19, O 2.28, Al 2.48, O 2.49, Al 2.99", "guest_moves_Å": 3.5, "film's_largest_move_Å": 0.3}, {"top_eV": 2.79, "neighbours_at_the_top_Å": "O 1.96, O 1.98, Al 2.45, Al 2.73", "next_site_eV": 0.8, "neighbours_there_Å": "O 2.10, O 2.43", "guest_moves_Å": 4.8, "film's_largest_move_Å": 0.5, "lesser_sites_passed": 2}, {"top_eV": 3.18, "neighbours_at_the_top_Å": "O 2.02, O 2.04, O 2.29, O 2.38, O 2.51", "next_site_eV": 2.43, "neighbours_there_Å": "O 1.94, O 2.03, O 2.10, O 2.12, O 2.37, O 2.40, Al 2.54", "guest_moves_Å": 4.3, "film's_largest_move_Å": 2.0, "lesser_sites_passed": 3}], "film's_bonds_changed_at_the_end": {"broken": {"Al–O": 5}, "made": {"Al–O": 6}}, "lasting_change_in_the_film_eV": -0.17}}, "cell 2": {"search": "9 paths that a learned potential proposed, 347 pulls and 13 bands met 134 sites and 38 converged saddles, in 12,391 force calls, of which the last 4,069 gained little or nothing.", "r²SCAN": {"first_site": {"film's_bonds_changed": "none", "neighbours_Å": "O 2.04, O 2.12, O 2.33, Al 2.52, Al 2.66", "guest's_Bader_charge_e": 0.38, "cell's_moment_μB": 3.0, "guest's_Hirshfeld_moment_μB": 3.55, "highest_filled_level": {"over_the_film's_valence_edge_eV": 3.52, "share_on_the_guest": 0.48}, "film's_strain_energy_eV": 1.25, "atoms_within_3.6_Å_of_the_guest_xyz": "O -1.48 1.11 -0.85; O 2.02 0.06 0.62; O -0.82 -2.05 -0.73; Al 1.96 1.37 -0.81; Al -1.05 0.22 2.43; O -0.52 -1.55 2.10; Al -0.14 -2.90 0.71; O 0.95 2.81 -0.71; O -2.58 0.48 1.60; O 1.55 -2.71 0.08; Al -1.85 0.57 -2.56; Al -2.64 1.93 0.49; Al -0.72 2.91 -1.40; Al 2.93 -1.51 0.38; Al -0.88 -2.05 -2.57"}, "highest_top": {"distance_from_the_lowest_site_Å": 3.2, "film's_bonds_changed_since_then": {"broken": {"Al–O": 1}}, "neighbours_Å": "O 1.99, O 2.06, O 2.10, O 2.27, Al 2.33, O 2.57, O 2.64", "guest's_Bader_charge_e": 0.81, "cell's_moment_μB": 5.0, "guest's_Hirshfeld_moment_μB": 3.8, "film's_strain_energy_eV": 1.38, "atoms_within_3.6_Å_of_the_guest_xyz": "O 0.29 -1.62 -1.13; O -1.12 1.41 1.01; O 1.49 1.47 0.11; O -0.61 -1.59 1.49; Al 1.35 0.82 -1.71; O -0.23 0.54 -2.50; Al -1.25 0.05 2.32; O 0.58 0.57 2.51; Al 0.43 -2.58 0.43; Al 0.50 2.15 1.55; Al -1.02 -1.32 -2.30; O 2.15 -2.05 0.24; Al 2.13 -2.01 -1.55; Al -2.42 2.36 0.34; O -2.38 2.11 -1.37; O -2.58 -0.44 -2.26; O 2.37 -0.45 -2.48"}, "hops": [{"neighbours_at_the_top_Å": "O 1.99, O 2.06, O 2.10, O 2.27, Al 2.33, O 2.57, O 2.64", "next_site_eV": 1.16, "neighbours_there_Å": "O 1.93, O 2.04, O 2.13, Al 2.44, O 2.58", "guest_moves_Å": 6.2, "film's_largest_move_Å": 0.6, "lesser_sites_passed": 2}, {"top_eV": 1.53, "neighbours_at_the_top_Å": "O 1.86, O 1.94, Al 2.45, O 2.52, Al 2.55, Al 2.99", "next_site_eV": 0.83, "neighbours_there_Å": "O 2.02, O 2.16, O 2.17, O 2.42, Al 2.48, O 2.57", "guest_moves_Å": 3.0, "film's_largest_move_Å": 0.9, "lesser_sites_passed": 3}, {"top_eV": 2.21, "neighbours_at_the_top_Å": "O 2.02, O 2.09, O 2.21, O 2.45, Al 2.48, O 2.60", "next_site_eV": 2.3, "neighbours_there_Å": "O 1.95, O 2.03, O 2.08, Al 2.52", "guest_moves_Å": 1.7, "film's_largest_move_Å": 1.1, "lesser_sites_passed": 2}], "film's_bonds_changed_at_the_end": {"broken": {"Al–O": 5}, "made": {"Al–O": 5}}, "lasting_change_in_the_film_eV": 0.0}}, "cell 3": {"search": "16 paths that a learned potential proposed, 566 pulls and 30 bands met 221 sites and 81 converged saddles, in 24,273 force calls, of which the last 5,083 gained little or nothing. It had gone on from a lower site that was found after it first ended.", "r²SCAN": {"lowest_site": {"film's_bonds_changed": {"broken": {"Al–O": 16}, "made": {"Al–O": 23}}, "neighbours_Å": "O 2.08, O 2.11, O 2.12, O 2.23, O 2.54", "guest's_Bader_charge_e": 1.33, "cell's_moment_μB": 5.0, "guest's_Hirshfeld_moment_μB": 4.43, "film's_strain_energy_eV": 5.7, "atoms_within_3.6_Å_of_the_guest_xyz": "O -1.22 -0.87 -1.44; O 0.11 1.81 -1.07; O 1.63 -0.26 1.34; O 1.38 -0.84 -1.54; O -0.98 1.35 1.91; O 0.42 -2.58 0.64; Al -2.52 -1.01 -0.30; Al -0.03 -1.03 -2.76; Al 1.09 -2.77 -1.02; Al 1.49 -1.90 2.08; Al 0.24 2.68 1.73; Al -0.87 -0.08 3.10; Al 1.66 2.61 -0.87; O 1.80 2.50 0.93; Al 3.12 0.44 0.73; Al -1.41 -2.51 1.65; Al -2.75 1.47 1.20; O -0.29 -1.78 2.97; O 3.07 1.29 -0.98; O -3.53 0.45 -0.07; O -0.42 0.65 -3.48"}, "highest_top": {"distance_from_the_lowest_site_Å": 4.0, "film's_bonds_changed_since_then": {"broken": {"Al–O": 7}, "made": {"Al–O": 4}}, "neighbours_Å": "O 1.98, O 2.07, O 2.07, O 2.17, O 2.32, O 2.58", "cell's_moment_μB": 5.0, "guest's_Hirshfeld_moment_μB": 4.43, "film's_strain_energy_eV": 9.57, "atoms_within_3.6_Å_of_the_guest_xyz": "O 0.20 1.96 -0.18; O -0.28 -1.94 -0.66; O -1.05 -0.09 1.79; O 0.50 0.06 -2.11; O 2.25 -0.51 -0.28; O 1.23 -1.62 1.58; Al 1.32 -2.24 -0.10; Al 0.35 1.92 -1.95; Al -0.58 -1.50 -2.39; Al -0.23 -1.47 2.47; Al 0.53 2.49 1.53; Al 2.56 -0.33 1.52; O 1.98 1.38 1.79; O -2.31 -0.94 -2.26; Al -2.04 0.99 2.71; O -3.12 1.46 -0.88; Al 2.06 -0.45 -2.87"}, "hops": [{"top_eV": 2.5, "neighbours_at_the_top_Å": "O 1.88, O 1.88, O 2.11", "next_site_eV": 1.52, "neighbours_there_Å": "O 2.04, O 2.07, O 2.11, O 2.12, O 2.33", "guest_moves_Å": 4.1, "film's_largest_move_Å": 0.7, "lesser_sites_passed": 1}, {"top_eV": 3.28, "neighbours_at_the_top_Å": "O 1.98, O 2.07, O 2.07, O 2.17, O 2.32, O 2.58", "next_site_eV": 1.82, "neighbours_there_Å": "O 2.06, O 2.11, O 2.11, O 2.12, O 2.25, O 2.26", "guest_moves_Å": 1.9, "film's_largest_move_Å": 1.9, "lesser_sites_passed": 1}, {"top_eV": 3.11, "top_is": "the highest point of a pull or a band, as no saddle converged", "neighbours_at_the_top_Å": "O 1.96, O 2.01, O 2.05, O 2.06, O 2.06, O 2.47", "next_site_eV": 1.49, "neighbours_there_Å": "O 1.98, O 1.98, O 2.05, O 2.07, O 2.22", "guest_moves_Å": 1.3, "film's_largest_move_Å": 1.3}, {"top_eV": 3.23, "neighbours_at_the_top_Å": "O 1.80, O 1.94, O 2.19, O 2.22", "next_site_eV": 1.35, "neighbours_there_Å": "O 1.93, O 2.13, O 2.25, O 2.32, O 2.35, O 2.51", "guest_moves_Å": 3.8, "film's_largest_move_Å": 0.9, "lesser_sites_passed": 1}, {"top_eV": 2.65, "neighbours_at_the_top_Å": "O 1.87, O 1.93, Al 2.45, O 2.56", "next_site_eV": 0.86, "neighbours_there_Å": "O 1.96, O 2.05, O 2.17, O 2.17, Al 2.89", "guest_moves_Å": 1.1, "film's_largest_move_Å": 1.3, "lesser_sites_passed": 2}, {"top_eV": 2.35, "neighbours_at_the_top_Å": "O 1.84, O 1.93, O 2.26, Al 2.48", "next_site_eV": 1.8, "neighbours_there_Å": "O 2.11, O 2.12, O 2.23, O 2.26, O 2.26, O 2.27, O 2.39", "guest_moves_Å": 4.0, "film's_largest_move_Å": 1.6, "lesser_sites_passed": 3}], "film's_bonds_changed_at_the_end": {"broken": {"Al–O": 15}, "made": {"Al–O": 13}}, "lasting_change_in_the_film_eV": -0.21}}, "cell 4": {"search": "190 pulls and 13 bands met 70 sites and 14 converged saddles, in 6,336 force calls, of which the last 3,914 gained little or nothing.", "r²SCAN": {"lowest_site": {"film's_bonds_changed": {"broken": {"Al–O": 1}}, "neighbours_Å": "O 2.03, O 2.19, Al 2.56", "guest's_Bader_charge_e": 0.35, "cell's_moment_μB": 5.0, "guest's_Hirshfeld_moment_μB": 4.58, "highest_filled_level": {"over_the_film's_valence_edge_eV": 2.62, "share_on_the_guest": 0.44}, "film's_strain_energy_eV": 2.32, "atoms_within_3.6_Å_of_the_guest_xyz": "O -0.08 0.58 -1.94; O 0.32 -1.93 -0.98; Al -2.42 0.57 -0.59; O -1.59 -1.44 1.65; Al -0.04 -0.95 -2.90; Al 1.68 -2.55 0.01; O 2.83 -1.19 -0.12; Al -0.08 2.29 -2.25; O 1.06 -2.60 1.67; Al -1.81 -0.02 2.74; O 1.04 2.43 1.99; Al -1.13 -2.91 -1.33; O -3.23 -1.04 -0.46; O -1.54 1.75 2.66; O -1.66 -1.80 -2.58; Al -0.37 -2.33 2.69"}, "highest_top": {"distance_from_the_lowest_site_Å": 3.7, "film's_bonds_changed_since_then": {"broken": {"Al–O": 4}, "made": {"Al–O": 3}}, "neighbours_Å": "O 1.97, O 1.99, O 2.29, Al 2.35, O 2.42", "guest's_Bader_charge_e": 0.82, "cell's_moment_μB": 5.0, "guest's_Hirshfeld_moment_μB": 4.3, "highest_filled_level": {"over_the_film's_valence_edge_eV": 3.32, "share_on_the_guest": 0.28}, "lowest_empty_level": {"over_the_film's_valence_edge_eV": 4.29, "share_on_the_guest": 0.42}, "film's_strain_energy_eV": 5.07, "atoms_within_3.6_Å_of_the_guest_xyz": "O -1.32 -0.64 1.32; O -0.39 1.92 -0.36; O 1.63 -0.37 -1.56; Al 1.00 -1.99 -0.74; O -1.63 -0.22 -1.78; Al -0.29 -0.11 2.59; Al -1.00 1.44 -1.94; O -0.19 1.63 2.39; Al 0.20 2.74 1.10; Al -2.14 -2.13 1.03; O 1.18 -0.94 2.91; O -0.14 -2.77 -1.89; O 0.29 1.43 -3.11; Al -1.12 -1.63 -2.85"}, "hops": [{"top_eV": 0.62, "top_is": "the highest point of a pull or a band, as no saddle converged", "neighbours_at_the_top_Å": "O 2.07, O 2.27, O 2.38", "next_site_eV": 0.33, "neighbours_there_Å": "O 2.14, O 2.46, O 2.53, Al 2.83", "guest_moves_Å": 1.2, "film's_largest_move_Å": 0.5}, {"top_eV": 1.09, "top_is": "the highest point of a pull or a band, as no saddle converged", "neighbours_at_the_top_Å": "O 2.08, O 2.14, O 2.50, Al 2.83", "next_site_eV": 0.85, "neighbours_there_Å": "O 1.93, O 2.01, O 2.12, O 2.23, O 2.53", "guest_moves_Å": 0.4, "film's_largest_move_Å": 1.1}, {"top_eV": 1.68, "neighbours_at_the_top_Å": "O 1.97, O 1.99, O 2.29, Al 2.35, O 2.42", "next_site_eV": 0.15, "neighbours_there_Å": "O 2.07, O 2.15, O 2.30, Al 2.61", "guest_moves_Å": 4.6, "film's_largest_move_Å": 1.0, "lesser_sites_passed": 1}, {"top_eV": 1.48, "top_is": "the highest point of a pull or a band, as no saddle converged", "neighbours_at_the_top_Å": "O 2.02, O 2.23, O 2.35, Al 2.69", "next_site_eV": 1.11, "neighbours_there_Å": "O 1.99, O 2.01, O 2.08, O 2.39, Al 2.50", "guest_moves_Å": 1.2, "film's_largest_move_Å": 0.9}, {"top_eV": 1.66, "neighbours_at_the_top_Å": "O 1.98, O 2.01, O 2.09, Al 2.30, O 2.50", "next_site_eV": 0.36, "neighbours_there_Å": "O 2.19, O 2.20, Al 2.51, O 2.60", "guest_moves_Å": 3.2, "film's_largest_move_Å": 0.3}], "film's_bonds_changed_at_the_end": {"broken": {"Al–O": 1}, "made": {"Al–O": 6}}, "lasting_change_in_the_film_eV": 0.0}}}, "doubts": ["Some of these results are doubtful; see the notes after them."], "notes_on_the_results": {"doubts": ["At the highest top in cell 1, in r²SCAN, r²SCAN+rVV10, PBEsol, HSE06 and DD-PBE0, an electron lies in the film, away from the guest.", "At the highest top in cell 2, in r²SCAN, r²SCAN+rVV10, PBEsol, HSE06 and DD-PBE0, an electron lies in the film, away from the guest.", "At the highest top in cell 2, the state in r²SCAN, r²SCAN+rVV10, PBEsol, HSE06 and DD-PBE0 has a moment of about 5 μB, but the structure was found with 3.", "At the highest top in cell 2, the program questions the state or energy in HSE06 and DD-PBE0 (gap_may_close).", "At the lowest site in cell 3, in r²SCAN, r²SCAN+rVV10, PBEsol, HSE06 and DD-PBE0, an electron lies in the film, away from the guest.", "At the highest top in cell 3, in r²SCAN, r²SCAN+rVV10, PBEsol and HSE06, an electron lies in the film, away from the guest."]}, "run_times": ["further relaxations at one charge, in r²SCAN at the searches' cutoff, in our DFT code, 4 runs (111 atoms): 99 to 142 s each on one H100.", "a stretch of the search for hops, in r²SCAN at the searches' cutoff, in our DFT code, 10 runs (111 atoms): 448 to 1,539 s each on one H100.", "searches for saddles and their ends with a learned potential, and not DFT, 8 runs (111 atoms): 580 to 839 s each on one shared H100.", "saddles from proposed paths, in r²SCAN at the searches' cutoff, in our DFT code, 4 runs (111 atoms): 192 to 394 s each on one H100.", "bands that could complete a lower chain, in r²SCAN at the searches' cutoff, in our DFT code, 4 runs (111 atoms): 28 to 84 s each on one H100.", "single points in r²SCAN, with the search for lower states, in our DFT code, 15 runs (110 to 111 atoms): 37 to 602 s each on 8 vCPUs (AMD EPYC 9755).", "single points in r²SCAN, then r²SCAN+rVV10, then PBEsol, with the search for lower states, in our DFT code, 11 runs (111 atoms): 153 to 328 s each on 8 vCPUs (AMD EPYC 9755).", "single points in HSE06, then DD-PBE0, with the search for lower states, in our DFT code, 11 runs (111 atoms): 25 to 41 s each on one H100.", "relaxations of the film with the guest taken out, in r²SCAN at the searches' cutoff, in our DFT code, 5 runs (110 atoms): 96 to 373 s each on 4 vCPUs (AMD EPYC, AMD EPYC 9755)."]}